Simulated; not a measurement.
{"formula": "GdZnSn2", "space_group": "P4/nmm", "property": "surface energy and work function", "of": {"face": "(0 0 1)", "termination": "half a plane of Sn, with Gd at 2.50 Å beneath it as cut"}, "method": {"name": "r²SCAN on a slab", "program": "dft"}, "notes": ["The cut leaves half of one plane on each side, and a face that ends in a whole plane can have very different values.", "The cut breaks 21.1 Gd–Sn (3.32 Å) and 10.5 Sn–Sn (3.08 Å) bonds per nm², for the two new faces together.", "The values leave out spin–orbit coupling.", "The remaining notes are on the crystal's structure and ground state.", "r²SCAN puts grey tin, the reference for Sn, about 0.1 eV per atom too far below white tin, the metal (against the real difference in Mehl et al., arXiv:2010.07168). So a metal's formation energy can be about 0.1 eV too high for each Sn atom, as our fit to measured intermetallics also finds, with a wide scatter. That changes its energy above the hull only where elemental Sn is a competing phase.", "r²SCAN can choose the wrong magnetic order in a metal."], "caution": "Some of these results are doubtful; see the notes after them.", "values": {"surface_energy_J_per_m2": null, "work_function_eV": null}, "structure": {"origin_choice": 2, "cell": {"a": 4.356, "c": 9.943}, "sites": [["Gd", "2c", 0.25, 0.25, 0.2481], ["Zn", "2a", 0.75, 0.25, 0], ["Sn", "2b", 0.75, 0.25, 0.5], ["Sn", "2c", 0.25, 0.25, 0.825]], "relaxed_in": "r²SCAN", "starting_structure": "a calculated one from the Open Quantum Materials Database", "slab": {"atoms": 32, "thickness_A": 19.9, "surface_cell": {"a": 6.16, "b": 6.15, "gamma": 90.0}}}, "ground_state": {"method": "r²SCAN", "program": "dft", "energy_above_hull_meV_per_atom": 23, "magnetic_order": "antiferromagnetic"}, "notes_on_the_results": {"notes": ["More than 3.5 Å below the face, neighbouring atoms move 0.5 Å against each other as the slab relaxes, so it may no longer be a piece of this crystal. So its figures are unreliable, and none is given as a value.", "The slab is bare and stoichiometric. A learned potential (PET-OMat, with Tb for Gd) chose its cut and starting positions, from which r²SCAN relaxed it."], "on_the_method": {"known_error": "None applies, since it gives no value."}}, "run_times": {"this_property": ["The learned potential PET-OMat, first guess at the structure, which DFT may not use (16 atoms): 8 s on 4 vCPUs (AMD EPYC).", "The learned potential PET-OMat, screening and relaxations of candidate slabs, 4 runs (at most 96 atoms): from 31 s (1 face) to 3.3 min (12 faces) on 16 vCPUs, summing to 6.4 min.", "r²SCAN relaxation in a fixed cell, 4 runs (spin-polarised, cell with vacuum): from 57 s (32 atoms, 36 k-points, 4 steps) to 3.6 min (32 atoms, 36 k-points, 7 steps) on 16 vCPUs (AMD EPYC), summing to 9.8 min.", "r²SCAN single point, 7 runs (spin-polarised): from 25 s (16 atoms, 567 k-points) to 2.9 min (48 atoms, 42 k-points, cell with vacuum) on 16 vCPUs (AMD EPYC), summing to 11 min.", "Together these used 7.2 vCPU-hours.", "These runs were for 4 cuts of its faces together."]}}